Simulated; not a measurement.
{"film": "amorphous In–Ga–Zn oxide (In:Ga:Zn = 1:2:1)", "defect": "one added Cl", "method": "Plane-wave PAW DFT in our DFT code, at the one k-point (¼, ¼, ¼) and at the film's own fixed lattice. r²SCAN found the structures, with the middle of a smooth cutoff at 330 eV in the searches and then at 540 eV. HSE06, DD-PBE0 and HISS are single points at those structures, at 510 eV. DD-PBE0 has 1/ε∞ = 0.287 of exact exchange, by the film's calculated ε∞, and HISS is a double range-separated hybrid. An even number of electrons was relaxed without spin, and then tested for a lower magnetic state in r²SCAN, but not in the hybrids. \"HSE06, relaxed\" is no single point, but has each structure converged again in HSE06. At each charge DFT relaxed starting structures about the site. Where a first round of those gave a form of the wanted sort, with an even number of electrons, a learned potential proposed more. The lowest form of that sort was taken, which needn't be the lowest in the cell. Where hops were searched, it then settled, step by step, into any lower minimum that it reaches with its charge kept, either over less than 0.2 eV or, if that minimum is no hop away, by a way no higher than its lowest hop. The film wasn't annealed about it. Only the ion Cl⁻ was searched, between the film's atoms or in the place of an O that it pushes out. The first starts lay within about 3.5 Å of the chosen O, and were followed wherever they relaxed to. A formation energy has the Fermi level at the same method's conduction edge, counts Cl from ½Cl₂ at rest, and has Kumagai and Oba's correction for a charge's images. A site that has no such form, as one that traps nothing, has no value. Two sites that lead to one form count once. Each quantity is over the sites that have it in all the methods shown, if there are at least four, and a method that lacks over a fifth of its sites isn't shown. Any groups are by the metals about the defect's anion, or for a level or a filling about the O that was taken out.", "film's_making": "The film is modelled by 8 cubic, periodic and stoichiometric cells of 171 atoms, with no surface and no hydrogen of their own. A learned potential cooled each from a melt, at 10 K/ps from 1,900 to 700 K, at no pressure. r²SCAN relaxed the cells to zero pressure, though a cube keeps a shear stress of about 1 GPa, and aged them: it put a vacancy (neutral, and +2) or a proton at each O, or a hydride beside each metal atom, relaxed, undid that and relaxed again, and kept any form that was over 0.04 eV lower with no O–O or metal–metal bond. A wider search can still find lower ones. A sputtered or ALD film isn't made so, and its structure may differ.", "known_errors": {"levels": "At 30 sites of ten such defects in three compositions, r²SCAN's search was repeated with up to twice the starts and other random shakes. Of their 55 forms, 51 kept their energy within 0.05 eV. The other four differed by 0.3 to 0.5 eV (20 to 35% of r²SCAN's mean gap), two each way, so a search can miss a lower form. In cells four times as large, relaxed again in r²SCAN at the lower cutoff and with no new search, 55 formation energies moved by 0.13 eV, and 39 levels by 0.12 (root mean squares; both about 9% of that gap). Those of charged added O, of two holes and of two trapped electrons moved by up to 0.5. At the same structures, 16 r²SCAN levels differed in VASP by 0.04 eV, and 47 formation energies by 0.08 (root mean squares; 3 and 6% of that gap)."}, "lab_check": {"levels": "No energy or level of this defect in an amorphous film was compared with a measurement, so those and their trends with composition are unchecked. In crystals, the enthalpies of making ZnCl₂, GaCl₃ and InCl₃ from their metals' oxides and Cl₂, with O₂ given off, were compared with measured ones, at 298 K and with r²SCAN's harmonic modes. HSE06's were 0.06 eV off for each Cl (a root mean square; 25% of these small enthalpies), within our bar of 0.2 eV, r²SCAN's 28%, DD-PBE0's 24% and HISS's 9%. HSE06's changes between metals were off by 12% of the measured changes, within our bar of 50%. None has dispersion, which would lower these open crystals, so errors may cancel there. HSE06's gap of amorphous InGaZnO₄ is 21% under measured ones, and DD-PBE0's and HISS's are 8 to 9% over."}, "density_g/cm³": 5.66, "sites": "8 in 8 cells, each an O that was chosen at random, apart from its cell's others", "of_which_had_their_hops_searched,_and_so_could_settle_lower": 7, "mean_gap_eV": {"r²SCAN": 1.59, "HSE06": 2.73, "DD-PBE0": 3.8, "HISS": 3.67, "HSE06, relaxed": 2.78}, "the formation energy at charge −1, in eV": {"sites": 8, "mean": {"r²SCAN": -1.1, "HSE06": -0.96, "DD-PBE0": -1.46, "HISS": -1.43, "HSE06, relaxed": -1.01}, "standard_deviation": {"r²SCAN": 0.58, "HSE06": 0.58, "DD-PBE0": 0.58, "HISS": 0.62, "HSE06, relaxed": 0.58}, "least": {"r²SCAN": -1.83, "HSE06": -1.77, "DD-PBE0": -2.31, "HISS": -2.46, "HSE06, relaxed": -1.81}, "most": {"r²SCAN": -0.21, "HSE06": -0.07, "DD-PBE0": -0.55, "HISS": -0.49, "HSE06, relaxed": -0.11}}}